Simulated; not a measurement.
{"formula": "BaCaMnTe3", "space_group": "Cmcm", "property": "surface energy and band edges", "of": {"face": "(1 0 0)", "termination": "BaCaMnTe3, with BaCaMnTe3 at 2.28 Å beneath it as cut"}, "method": {"name": "r²SCAN+rVV10 on a slab", "program": "dft", "known_error": "Magnets with a gap are untested, and on ten faces of other crystals ionisation energies were on average 0.8 eV too low in r²SCAN and 0.4 eV off in HSE06, and up to 1.7 and 1.1 too low."}, "notes": ["The slab was started in the crystal's magnetic order, and no other was tried at the face.", "The band edges are the crystal's own, and leave out the face's states in the gap.", "The moments are sizes, for each element's outermost atoms, however deep those lie. Each is within a sphere whose radius is about 0.4 of its atom's shortest bond, so a change in that bond at the face changes the value by that alone.", "The cut breaks 6.8 Ba–Te (3.52 to 3.54 Å), 4.6 Ca–Te (3.19 Å) and 2.3 Mn–Te (2.77 Å) bonds per nm², for the two new faces together.", "The slab's atoms weren't shaken in DFT, so any distortion that orders the orbitals at the face may have been missed. In our tests with a U on six faces whose ions have a choice of orbitals, shaking lowered two surface energies, by 12 and 23%.", "The slab is bare and stoichiometric. A learned potential (PET-OMat) chose its cut and starting positions, from which r²SCAN+rVV10 relaxed it, with its middle held. A reconstruction may have been missed.", "The remaining notes are on the crystal's structure and ground state.", "Without a U, the gap in r²SCAN+rVV10 of a compound with moments on an open d shell can be several times too narrow.", "With spin–orbit coupling a gap in r²SCAN+rVV10 is usually too narrow, so it needn't be nearer the real one than the gap without.", "r²SCAN+rVV10 can choose the wrong magnetic order, or give one to a crystal that really has none."], "caution": "Some of these results are doubtful; see the notes after them.", "structure": {"cell": {"a": 4.559, "b": 15.016, "c": 11.677}, "sites": [["Ba", "4c", 0, 0.2487, 0.25], ["Ca", "4a", 0, 0, 0], ["Mn", "4c", 0, 0.532, 0.25], ["Te", "4c", 0, 0.9273, 0.25], ["Te", "8f", 0, 0.3604, 0.565]], "relaxed_in": "r²SCAN+rVV10", "starting_structure": "a calculated one from the Open Quantum Materials Database", "slab": {"atoms": 192, "thickness_A": 18.2, "surface_cell": {"a": 11.68, "b": 30.03, "gamma": 90.0}}}, "values": {"surface_energy_J_per_m2": 0.71, "ionisation_energy_eV": 4.78, "electron_affinity_eV": 3.2, "gap_at_face_eV": 1.39, "filled_surface_states_above_valence_top_eV": 0.18, "tensile_surface_stress_averaged_over_directions_N_per_m": 0.5, "outer_atoms_move_out_from_slab_middle_A": {"Mn": -0.11, "Te": {"least": 0.01, "greatest": 0.17}, "Ba": -0.2, "Ca": -0.39}, "moment_within_spheres_of_topmost_atoms_μB": {"Mn": 4.3}, "their_moment_within_spheres_in_the_crystal_μB": {"Mn": 4.28}}, "ground_state": {"method": "r²SCAN+rVV10", "program": "dft", "energy_above_hull_meV_per_atom": 10, "magnetic_order": "antiferromagnetic"}, "notes_on_the_results": {"notes": ["Those differ slightly, which adds to the error of any difference between the runs, and can by itself fail a check.", "HSE06 wasn't run on this slab, and so gives no band edges, but it gives the crystal a gap of 2.05 eV.", "The values leave out spin–orbit coupling, which takes the crystal's gap from 1.58 to 1.37 eV, and can move both band edges.", "The remaining notes are on the crystal's structure and ground state.", "The ground state's band edges weren't searched for again with spin–orbit coupling, so its gap with that may be too wide."]}, "run_times": {"this_property": ["The learned potential PET-OMat, first guess at the structure, which DFT may not use (24 atoms): 7 s on 4 vCPUs (Intel Xeon).", "The learned potential PET-OMat, screening and relaxations of candidate slabs, 4 runs: from 6 s (at most 96 atoms) to 5.0 min (at most 96 atoms, 12 faces) on 16 vCPUs (AMD EPYC), summing to 7.8 min.", "r²SCAN+rVV10 relaxation in a fixed cell, 4 runs (spin-polarised, cell with vacuum): from 63 s (24 atoms, 6 k-points, 6 steps) to 3.4 min (72 atoms, 4 k-points, 5 steps) on 16 vCPUs (Intel Xeon), summing to 10 min.", "r²SCAN+rVV10 relaxation in a fixed cell, 4 runs (2 k-points, spin-polarised, cell with vacuum): from 2.8 min (120 atoms, 7 steps) to 9.8 min (192 atoms, 6 steps) on 32 vCPUs (Intel Xeon), summing to 29 min.", "r²SCAN+rVV10 single point, 11 runs (spin-polarised): from 13 s (24 atoms, 4 k-points, cell with vacuum) to 4.2 min (72 atoms, 4 k-points, cell with vacuum) on 16 vCPUs (Intel Xeon), summing to 16 min.", "r²SCAN+rVV10 single point, 3 runs (spin-polarised, cell with vacuum): from 4.0 min (192 atoms, 2 k-points) to 6.3 min (192 atoms, 3 k-points) on 32 vCPUs (Intel Xeon), summing to 16 min.", "r²SCAN+rVV10 single point with band energies, 3 runs (spin-polarised): from 20 s (24 atoms, 12 k-points, bands at 1 k-point) to 6.6 min (72 atoms, 4 k-points, bands at 12 k-points, cell with vacuum) on 16 vCPUs (Intel Xeon), summing to 12 min.", "r²SCAN+rVV10 single point with band energies, 2 runs (192 atoms, bands at 9 k-points, spin-polarised, cell with vacuum): 12 min (3 k-points) and 19 min (2 k-points) on 32 vCPUs.", "HSE06 single point with band energies (24 atoms, 12 k-points, bands at 1 k-point, spin-polarised): 55 s on 32 vCPUs (Intel Xeon).", "PBEsol+U single point (24 atoms, 4 k-points, spin-polarised): 16 s on 4 vCPUs (AMD EPYC).", "HSE06 single point (24 atoms, 12 k-points, spin-polarised): 8.9 min on 32 vCPUs (AMD EPYC).", "HSE06 single point, 2 runs (4 k-points, spin-polarised, cell with vacuum): 2.7 min (24 atoms) and 17 min (48 atoms) on 16 vCPUs (Intel Xeon).", "Together these used 64 vCPU-hours.", "These runs were for 4 cuts of its faces together."]}}